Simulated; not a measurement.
{"formula": "Rb2CuF6", "space_group": "I4/mmm", "property": "altermagnetism and spin splitting", "method": {"name": "r²SCAN", "program": "dft", "known_error": "Its classing of a given order agreed with a second analysis for all 137 antiferromagnets in our tests, so it is as sure as the calculated order and structure."}, "notes": ["These values belong to the calculated collinear order, which may well not be the real one, and another order would have others.", "In the calculated order, spins are opposed in half of the Cu–Cu pairs at 5.91 Å and in all at 6.08 Å. The real crystal's pattern can be another.", "The remaining notes are on the crystal's structure and ground state.", "r²SCAN can choose the wrong magnetic order, or give one to a crystal that really has none."], "caution": "The crystal's structure or ground state is in some doubt; see the notes after the results.", "values": {"is_altermagnet": false, "largest_spin_moment_within_a_sphere_μB": 0.52}, "structure": {"cell": {"a": 6.08, "c": 8.117}, "sites": [["Rb", "4d", 0, 0.5, 0.25], ["Cu", "2a", 0, 0, 0], ["F", "4e", 0, 0, 0.2161], ["F", "8h", 0.216, 0.216, 0]], "relaxed_in": "r²SCAN", "starting_structure": "a calculated one from the Materials Project"}, "ground_state": {"method": "r²SCAN", "program": "dft", "energy_above_hull_meV_per_atom": 0, "magnetic_order": "antiferromagnetic", "kind_of_order_is_decided_in_this_method": false}, "notes_on_the_results": {"notes": ["It isn't an altermagnet, since a translation takes one spin's atoms to the other's, which makes the two spins' bands the same at every k-point. None of the orders that were searched is one.", "The remaining notes are on the crystal's structure and ground state.", "The crystal's relaxation began in space group Fm-3m with 9 atoms in the primitive cell, and didn't keep that symmetry.", "Learned potentials relaxed some other structures of this formula and put them higher, and DFT didn't calculate them, so one may still be lower.", "The magnetic order is undecided, since the lowest states are too close to rank with confidence.", "Without a U, the gap in r²SCAN of a compound with moments on an open d shell can be several times too narrow."]}}